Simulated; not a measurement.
{"formula": "Hf4NiCuAs2", "space_group": "Pm", "property": "orbital make-up of the electronic states", "method": {"name": "r²SCAN, with Löwdin's projections of the states", "program": "our DFT code", "known_error": "In our tests on 61 crystals, our DFT code and VASP agreed within 0.05 eV on a centre and 1 point on a share nine times in ten, but another choice of orbitals often changes a share by 10 to 60% of itself, and typically moves a centre by 0.1 eV, or by 0.3 for an early metal's d and 0.7 for a metal's p."}, "notes": ["Our DFT code projects the states on free atoms' orbitals, made orthogonal by Löwdin's method, and our own script averages over energy, so counts and shares are approximate.", "A shell's centre is the mean energy of the middle 80% of its filled states, over all its element's atoms, and its marks are the means around their 10% and 90% points. Its count includes its share of the bonds, so a formally empty shell has one too.", "Energies are from the Fermi level, and states are counted down to −12 eV, or −17 for Hf 5d, As 4s and As 4p. A shell may have gaps between its marks, so its centre is a mean and needn't be a level. Weight in a distant band can pull a mark far out, and the centre too.", "Densities of states are of both spins, and are converged to about 5%, except beside narrow peaks and in dips. Those at the Fermi level are averaged over about 0.1 eV, so beside a steep edge they take in its tail.", "The rest of the states lies in shells that aren't named, such as most elements' outer s, or in no orbital, as between the atoms. Most metals' empty p shells aren't projected on, so their neighbours' counts and shares take in part of that weight.", "These states are calculated without spin–orbit coupling, which would split Hf 5d."], "caution": "The crystal's structure or ground state is in some doubt; see the notes after the results.", "values": {"filled_shells": {"Hf 5d": {"electrons_per_atom": 3.2, "centre_eV": -2.35, "lower_mark_eV": -6.6, "upper_mark_eV": -0.4}, "Ni 3d": {"electrons_per_atom": 8.7, "centre_eV": -2.43, "lower_mark_eV": -3.7, "upper_mark_eV": -1.2}, "Cu 3d": {"electrons_per_atom": 9.6, "centre_eV": -3.89, "lower_mark_eV": -4.9, "upper_mark_eV": -2.8}, "As 4s": {"electrons_per_atom": 1.5, "centre_eV": -12.43, "lower_mark_eV": -13.1, "upper_mark_eV": -8.0}, "As 4p": {"electrons_per_atom": 3.8, "centre_eV": -4.54, "lower_mark_eV": -6.6, "upper_mark_eV": -1.7}}, "states_at_the_fermi_level_per_eV_per_atom": 0.57, "mean_states_per_eV_per_atom_in_ranges_from_the_fermi_level": {"−1.5 to 0 eV": 0.67, "−0.3 to 0 eV": 0.57, "0 to 0.3 eV": 0.58, "0 to 1.5 eV": 0.44}, "shares_at_the_fermi_level_percent": {"Hf 5d": 72, "Ni 3d": 13, "Cu 3d": 4, "As 4p": 3, "the rest": 8}, "states_at_the_fermi_level_per_eV_per_atom_of_its_element": {"Hf 5d": 0.82, "Ni 3d": 0.57, "Cu 3d": 0.17, "As 4s": 0.009, "As 4p": 0.07}}, "structure": {"cell": {"a": 5.278, "b": 3.659, "c": 7.577, "beta": 109.68}, "sites": [["Hf", "1a", 0, 0, 0], ["Hf", "1a", 0.4845, 0, 0.4995], ["Hf", "1b", 0.0663, 0.5, 0.6541], ["Hf", "1b", 0.5416, 0.5, 0.1349], ["Ni", "1a", 0.4078, 0, 0.8632], ["Cu", "1b", 0.1404, 0.5, 0.2822], ["As", "1a", 0.9024, 0, 0.3634], ["As", "1b", 0.6398, 0.5, 0.7825]], "relaxed_in": "r²SCAN", "starting_structure": "a calculated one from the Open Quantum Materials Database"}, "ground_state": {"method": "r²SCAN", "program": "our DFT code", "energy_above_hull_meV_per_atom": 9, "magnetic_order": "ferromagnetic", "kind_of_order_is_decided_in_this_method": false}, "notes_on_the_results": {"notes": ["Within 1.5 eV of the Fermi level the density of states, per eV and atom and averaged over about 0.1 eV, is highest (0.85) at −0.85 eV. Within 1.5 eV of the Fermi level it is lowest (0.29) at +1.40 eV.", "The remaining notes are on the crystal's structure and ground state.", "The magnetic order is undecided, since the lowest states are too close to rank with confidence. DFT often gives a metal weak moments that the real one lacks, so this one's may not be real."]}, "run_times": {"this_property": ["Our DFT code, r²SCAN single point with density of states (8 atoms, 350 k-points, 2,106-point k-mesh for the density of states, spin-polarised): 3.6 min on 16 vCPUs (AMD EPYC)."]}}